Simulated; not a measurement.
{"reaction": "Zr(NMe2)3(OMe) → ZrH(NMe2)3 + HCHO", "what": "β-Hydride elimination from OMe in tris(dimethylamido)(methoxo)zirconium, in the gas", "ligands": {"NMe2": "dimethylamido", "OMe": "methoxo"}, "about": "Each species is calculated as one uncharged molecule in vacuum, in its lowest form found, whatever its form in a real solid, liquid or vapour. Molecules are chosen to fill series, and some have never been made.", "series": ["β-Hydride elimination from OMe in M(NMe2)3(OMe), in the gas", "β-Hydride elimination from X in Zr(NMe2)3X, in the gas", "β-Hydride elimination from OMe in Zr(OMe)Z3, in the gas"], "method": {"program": "The DFT code, in Gaussian basis sets, with all electrons and scalar relativity (X2C).", "structures": "Shapes, conformers and spins were searched with the learned potential OrbMol-v2. The lowest few of each spin were then relaxed in PBE0-D3(BJ), which also gave the harmonic vibrations. That used x2c-TZVPPall on C and H, and the energies' basis on other atoms.", "energies": "Single points on those structures, each with a search for lower electronic states, in x2c-TZVPPall (quadruple zeta from K on) with added diffuse functions, and with no counterpoise correction. Open shells are unrestricted, and so is a singlet where that lowers it. Each species has the spin that is lowest in ωB97M-V, which is the main method. ωB97M(2) is a double hybrid.", "CCSD(T)": "On restricted Hartree–Fock orbitals, in x2c-TZVPPall, plus MP2's change on going to x2c-QZVPPall with added diffuse functions. Hf to Hg instead have cc-pwCVTZ-PP and cc-pwCVQZ-PP, with core potentials. The valence is correlated, with any shells just under it, and the rest is frozen. It isn't extrapolated to a complete basis.", "thermal_terms": "An ideal gas at 1 bar, of rigid rotors with PBE0-D3(BJ)'s unscaled harmonic vibrations. The entropy of modes under about 100 cm⁻¹ is damped by Grimme's formula. Only one conformer counts, so entropies and free energies of floppy molecules are rough. All the methods share these terms, and the spin–orbit shift.", "charges_and_bond_orders": "Intrinsic charges and spin populations come from the DFT code's own form of intrinsic atomic orbitals, and bond orders are Wiberg–Mayer indices in similar orbitals.", "spin_orbit_coupling": "Its shift is that of self-consistent two-component PBE0, in a triple-zeta basis with spin–orbit core potentials on heavy atoms. A light degenerate radical has its first-order lowering instead, and a free F, Cl or Br atom has its hydride's shift plus that lowering (an atom's from the DFT code's built-in PBE atom)."}, "check_against_measurements": "This kind of step is unchecked, as the check had no such case. On 16 measured enthalpies of reductive elimination (of H2, CH4, SiH4 or a halogen, mostly from groups 13 and 14), ωB97M-V is off by a mean of 11 kJ/mol (3.7%), and passes the marks that were set beforehand.", "check_of_the_search": "Of 139 random reactions that were searched again, with 2.5 times the effort and other random starts, 0 of 263 species and 2 of 32 saddles came out over 4 kJ/mol lower. The largest fall in a barrier was 41 kJ/mol (13%). The reaction enthalpies moved by a mean of 0.1 kJ/mol (0.04%). That leaves out 1 whose repeat hadn't ended.", "products_less_reactants": {"enthalpy_at_298_K_kJ_per_mol": {"ωB97M-V": 249.5, "PBE0-D3(BJ)": 258.9, "r²SCAN-D4": 257.7, "ωB97M(2)": 250.3, "CCSD(T)": 248.3}, "agreement": "The 5 values agree on its sign. They span 11 kJ/mol, or 4% of ωB97M-V's.", "its_parts_kJ_per_mol": {"ωB97M-V electronic energy": 271.1, "spin–orbit shift": 0.0, "PBE0-D3(BJ) zero-point energy": -21.1, "heating to 298 K": -0.4}, "PBE0-D3(BJ)_entropy_at_298_K_J_per_mol_K": 138, "ωB97M-V_Gibbs_energy_at_1_bar_kJ_per_mol": {"298 K": 208, "500 K": 177, "700 K": 144}, "D3(BJ)_dispersion's_part_of_PBE0's_value_kJ_per_mol": 7.3}, "barrier": {"path": "One step, in the reactant's spin, in which a hydrogen moves from the ligand's β carbon to the centre, through a four-membered ring. No other mechanism was searched, and one may be faster.", "search": "It's the lowest found in 40 tries with the learned potential OrbMol-v2, refined in PBE0-D3(BJ). It was followed downhill to both sides in PBE0-D3(BJ) too. ", "check_against_measurements": "This reaction counts as unchecked, as the check had too few cases like it. A check on 9 measured activation energies (of β-hydride elimination from alkyls of B, Al and Ga, and of the decay of SiH4, Si2H6 and GeH4) missed its marks, as only 5 gave a saddle in PBE0. With ωB97M-V added for such saddles, 9 of the same cases give one, and ωB97M-V is off by a mean of 10 kJ/mol (6.3%), and most on Si2H6, whose saddle lies under its products. Its changes between like molecules are 83% off, and too few are clear for a verdict.", "notes": ["In enthalpy the saddle lies below the separate products, so parting those takes more than this barrier."], "from_the_separate_reactants_to_the_saddle_without_tunnelling": {"enthalpy_at_298_K_kJ_per_mol": {"ωB97M-V": 235.9, "PBE0-D3(BJ)": 239.0, "r²SCAN-D4": 235.3, "ωB97M(2)": 237.5, "CCSD(T)": 235.6}, "agreement": "The 5 values agree on its sign. They span 4 kJ/mol, or 2% of ωB97M-V's.", "its_parts_kJ_per_mol": {"ωB97M-V electronic energy": 253.3, "spin–orbit shift": 0.0, "PBE0-D3(BJ) zero-point energy": -15.0, "heating to 298 K": -2.3}, "PBE0-D3(BJ)_entropy_at_298_K_J_per_mol_K": -12, "ωB97M-V_Gibbs_energy_at_1_bar_kJ_per_mol": {"298 K": 239, "500 K": 240, "700 K": 240}, "D3(BJ)_dispersion's_part_of_PBE0's_value_kJ_per_mol": -5.2}, "saddle_in_PBE0-D3(BJ)": {"imaginary_wavenumber_cm⁻¹": 62, "breaking": [{"bond": "C–H", "length_Å": 2.223, "order": 0.1}, {"bond": "Zr–O", "length_Å": 3.281, "order": 0.05}], "forming": [{"bond": "Zr–H", "length_Å": 1.924, "order": 0.65}], "moving_hydrogen's_intrinsic_charge_e": -0.38, "centre's_intrinsic_charge_e": 1.29, "atoms_Å": "Zr 0.000 0.000 0.000; C 2.920 0.393 -1.164; N 1.952 0.520 -0.108; C 2.507 1.095 1.093; H 2.464 -0.050 -2.051; H 3.332 1.370 -1.454; H 3.767 -0.240 -0.863; H 2.876 2.118 0.929; H 1.754 1.141 1.891; H 3.342 0.497 1.482; C 0.163 -2.062 -1.996; N -0.544 -0.827 -1.759; C -1.637 -0.614 -2.666; H 0.663 -2.071 -2.975; H 0.946 -2.217 -1.238; H -0.503 -2.934 -1.945; H -2.383 -1.417 -2.593; H -2.140 0.330 -2.443; H -1.293 -0.569 -3.709; C -2.550 1.463 0.488; N -1.113 1.597 0.584; C -0.718 2.904 1.038; H -2.836 0.455 0.171; H -2.977 2.176 -0.231; H -3.035 1.644 1.457; H -1.085 3.692 0.365; H -1.117 3.122 2.039; H 0.369 2.991 1.084; C -2.039 -2.139 1.485; O -2.626 -1.914 0.453; H 0.014 -1.287 1.431; H -1.458 -3.064 1.639; H -2.120 -1.476 2.363"}}, "rates": {"method": "Transition-state theory for this one path, with no tunnelling or recrossing. It's capped where the step or its reverse would outrun the collisions of hard spheres 5 Å across. It's the forward rate alone, in the high-pressure limit, so a small molecule at a reactor's pressure can be far slower, and a surface far faster. The rates aren't checked against measurements, and an error of 10 kJ/mol changes one 8-fold at 300 °C. The methods share their entropies, whose error can be tenfold too, and isn't in the spread.", "200 °C": {"log10_of_the_rate_per_s": {"ωB97M-V": -13.5, "PBE0-D3(BJ)": -13.9, "r²SCAN-D4": -13.4, "ωB97M(2)": -13.7, "CCSD(T)": -13.5}, "spread_across_methods_in_powers_of_ten": 0.4, "in_ωB97M-V": {"set_by": "the saddle", "ΔH_kJ_per_mol": 236, "log10_of_the_prefactor_of_exp(−ΔH/RT)_per_s": 12.5}}, "300 °C": {"log10_of_the_rate_per_s": {"ωB97M-V": -8.8, "PBE0-D3(BJ)": -9.1, "r²SCAN-D4": -8.8, "ωB97M(2)": -9.0, "CCSD(T)": -8.8}, "spread_across_methods_in_powers_of_ten": 0.3, "in_ωB97M-V": {"set_by": "the saddle", "ΔH_kJ_per_mol": 236, "log10_of_the_prefactor_of_exp(−ΔH/RT)_per_s": 12.7}}, "400 °C": {"log10_of_the_rate_per_s": {"ωB97M-V": -5.5, "PBE0-D3(BJ)": -5.7, "r²SCAN-D4": -5.4, "ωB97M(2)": -5.6, "CCSD(T)": -5.5}, "spread_across_methods_in_powers_of_ten": 0.3, "in_ωB97M-V": {"set_by": "the saddle", "ΔH_kJ_per_mol": 236, "log10_of_the_prefactor_of_exp(−ΔH/RT)_per_s": 12.8}}}, "species": [{"species": "Zr(NMe2)3(OMe)", "name": "tris(dimethylamido)(methoxo)zirconium", "formula": "C7H21N3OZr", "spin": "singlet", "starts_relaxed": {"by the learned potential": 32, "by DFT, until clearly higher": 2}, "in_PBE0-D3(BJ)": {"bonds_to_the_centre": [{"ligand": "NMe2", "count": 3, "distances_Å": {"Zr–N": 2.045}, "bond_order": 0.95, "relaxed_force_constant_N_per_m": 281, "ligand's_intrinsic_charge_e": -0.34}, {"ligand": "OMe", "count": 1, "distances_Å": {"Zr–O": 1.944}, "bond_order": 0.92, "relaxed_force_constant_N_per_m": 343, "ligand's_intrinsic_charge_e": -0.42}], "angles_degrees": {"N–Zr–N": [107], "N–Zr–O": [111, 112]}, "centre's_charge_e": {"intrinsic": 1.44, "Bader": 2.45}, "dipole_moment_D": 0.32, "highest_filled_level_eV": -5.88, "orbital_gap_eV": 5.57, "zero_point_energy_kJ_per_mol": 746.6, "entropy_at_298_K_J_per_mol_K": 607, "strongest_harmonic_infrared_bands_[cm⁻¹,km/mol]": [[541, 206], [985, 407], [1223, 580], [2963, 719], [2996, 427]], "atoms_Å": "Zr 0.000 0.000 0.000; C 2.963 0.498 -1.027; N 1.987 0.484 0.030; C 2.565 0.777 1.318; H 2.494 0.256 -1.983; H 3.438 1.486 -1.127; H 3.770 -0.229 -0.852; H 3.007 1.784 1.348; H 1.806 0.737 2.108; H 3.355 0.063 1.592; C 0.012 -2.039 -2.183; N -0.431 -0.703 -1.872; C -1.199 -0.115 -2.937; H 0.674 -2.057 -3.061; H 0.576 -2.471 -1.348; H -0.829 -2.718 -2.391; H -2.092 -0.713 -3.176; H -1.530 0.888 -2.661; H -0.611 -0.032 -3.863; C -2.468 1.601 0.515; N -1.054 1.734 0.260; C -0.609 3.100 0.324; H -2.777 0.549 0.482; H -3.071 2.137 -0.232; H -2.749 1.990 1.504; H -1.111 3.726 -0.429; H -0.814 3.553 1.305; H 0.466 3.160 0.144; C -0.743 -2.244 2.341; O -0.435 -1.310 1.369; H 0.133 -2.470 2.962; H -1.086 -3.183 1.891; H -1.537 -1.878 3.002"}}, {"species": "ZrH(NMe2)3", "name": "tris(dimethylamido)hydridozirconium", "formula": "C6H19N3Zr", "spin": "singlet", "starts_relaxed": {"by the learned potential": 32, "by DFT, until clearly higher": 1}, "in_PBE0-D3(BJ)": {"bonds_to_the_centre": [{"ligand": "H", "count": 1, "distances_Å": {"Zr–H": 1.895}, "bond_order": 0.79, "relaxed_force_constant_N_per_m": 138, "ligand's_intrinsic_charge_e": -0.39}, {"ligand": "NMe2", "count": 3, "distances_Å": {"Zr–N": 2.027}, "bond_order": 1.02, "relaxed_force_constant_N_per_m": 295, "ligand's_intrinsic_charge_e": -0.29}], "angles_degrees": {"H–Zr–N": [106], "N–Zr–N": [112]}, "centre's_charge_e": {"intrinsic": 1.26, "Bader": 2.29}, "dipole_moment_D": 2.25, "highest_filled_level_eV": -6.14, "orbital_gap_eV": 5.85, "zero_point_energy_kJ_per_mol": 655.4, "entropy_at_298_K_J_per_mol_K": 526, "strongest_harmonic_infrared_bands_[cm⁻¹,km/mol]": [[569, 270], [977, 373], [1570, 390], [2975, 400], [3013, 220]], "atoms_Å": "Zr 0.000 0.000 0.000; H -0.863 1.528 0.715; C 2.307 0.730 -2.099; N 0.935 0.617 -1.690; C 0.005 1.064 -2.700; H 2.513 0.130 -2.997; H 2.577 1.770 -2.335; H 2.974 0.381 -1.309; H 0.076 0.467 -3.621; H -1.031 0.986 -2.342; H 0.164 2.116 -2.969; C 1.421 -1.821 2.222; N 1.306 -0.637 1.416; C 2.342 0.332 1.683; H 1.364 -1.590 3.295; H 2.378 -2.335 2.051; H 0.622 -2.526 1.987; H 2.207 1.232 1.068; H 3.345 -0.063 1.465; H 2.333 0.666 2.729; C -1.991 -1.968 -1.564; N -1.457 -1.359 -0.378; C -2.120 -1.797 0.829; H -3.058 -1.741 -1.695; H -1.894 -3.063 -1.536; H -1.461 -1.614 -2.451; H -1.702 -1.291 1.711; H -3.193 -1.565 0.816; H -2.011 -2.878 0.992"}}, {"species": "HCHO", "name": "formaldehyde", "formula": "CH2O", "smiles": "C=O", "spin": "singlet"}], "run_times": ["search over shapes, conformers and spins, with the learned potential OrbMol-v2, 3 runs (4 to 33 atoms): 12 to 490 s each on 4 vCPUs (AMD EPYC, Intel Xeon).", "PBE0-D3(BJ) relaxations and vibrations, in the DFT code, 2 runs (29 to 33 atoms): 137 to 755 s each on 16 vCPUs (AMD EPYC).", "single points in four functionals, with PBE0's charges and bond orders, in the DFT code, 3 runs (29 to 33 atoms): 167 to 258 s each on 16 vCPUs (AMD EPYC).", "PBE0-D3(BJ) relaxations and vibrations, in the DFT code (4 atoms): 8 s on 4 vCPUs (AMD EPYC).", "single points in four functionals, with PBE0's charges and bond orders, in the DFT code (4 atoms): 11 s on 4 vCPUs (AMD EPYC).", "PBE0 single points without and with spin–orbit coupling, in the DFT code, 2 runs (33 atoms): 39 to 40 s each on 16 vCPUs (AMD EPYC).", "CCSD(T) in a triple-zeta basis, and MP2 in a quadruple-zeta one, in the DFT code, 3 runs (29 to 33 atoms): 46 to 63 s each on one H200.", "PBE0 single points without and with spin–orbit coupling, in the DFT code (29 atoms): 17 s on 8 vCPUs (AMD EPYC).", "PBE0 single points without and with spin–orbit coupling, in the DFT code (4 atoms): 3 s on 4 vCPUs (AMD EPYC).", "CCSD(T) in a triple-zeta basis, and MP2 in a quadruple-zeta one, in the DFT code (4 atoms): 4 s on 4 vCPUs (AMD EPYC).", "search for the saddle point, with the learned potential OrbMol-v2 (33 atoms): 1,674 s on 4 vCPUs (AMD EPYC).", "PBE0-D3(BJ) saddle search and vibrations, in the DFT code (33 atoms): 1,096 s on 16 vCPUs (AMD EPYC)."]}